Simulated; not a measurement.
{"formula": "CaSnO3", "space_group": "Cmcm", "property": "band gap", "method": {"name": "HSE06, without phonons or spin–orbit coupling, but for the values that name the coupling", "program": "dft"}, "notes": ["The change that spin–orbit coupling makes to the gap is from HSE06 made self-consistent with it."], "values": {"band_gap_eV": 4.33, "gap_type": "direct", "valence_top_at": "Γ", "conduction_bottom_at": "Γ", "least_direct_gap_eV": 4.33, "band_gap_with_spin_orbit_eV": 4.33, "least_direct_gap_with_spin_orbit_eV": 4.33}, "measured": ["Measured on CaSnO3 (Pnma): band gap 4.4 eV (powder, diffuse reflectance).", "Measured on CaSnO3 (orthorhombic perovskite, Pnma): band gap 4.4 eV.", "Measured on CaSnO3 (Pnma): optical gap 4.44 eV (at an unstated temperature)."], "structure": {"cell": {"a": 3.124, "b": 10.351, "c": 7.534}, "sites": [["Ca", "4c", 0, 0.2571, 0.25], ["Sn", "4a", 0, 0, 0], ["O", "4c", 0, 0.9218, 0.25], ["O", "8f", 0, 0.3699, 0.5558]], "relaxed_in": "r²SCAN", "starting_structure": "a calculated one from the Open Quantum Materials Database"}, "ground_state": {"method": "r²SCAN", "program": "dft", "energy_above_hull_meV_per_atom": 33, "band_gap_eV": 3.33, "band_gap_with_spin_orbit_eV": 3.34, "magnetic_order": "none"}, "notes_on_the_results": {"notes": ["The remaining notes are on the crystal's structure and ground state.", "The crystal lies 33 meV per atom above another structure of this formula, a measured one (COD 9015404) in space group Pnma."], "on_the_method": {"known_error": "In our tests on crystals other than halides to which it gave 4 to 6 eV, HSE06 missed 14 measured band gaps by 0.4 eV on average, nearly always too narrow, and 28 edges of absorption by as much, either way."}}, "run_times": {"this_property": ["HSE06 single point with band energies (10 atoms, 48 k-points, bands at 2 k-points): 10 s on 16 vCPUs (AMD EPYC).", "HSE06 single point (10 atoms, 48 k-points): 8 s on 16 vCPUs (AMD EPYC).", "HSE06+SOC single point (10 atoms, 48 k-points): 35 s on 16 vCPUs (AMD EPYC).", "Together these used 14 vCPU-minutes."]}}